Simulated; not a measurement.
{"formula": "ZrO2", "space_group": "P2_1/c", "property": "relaxed structure and ground state", "method": {"name": "optB88-vdW", "program": "VASP 6.6.1", "in_general": "The crystal is relaxed with density functional theory in VASP, a plane-wave PAW code, using optB88-vdW, a nonlocal van der Waals functional, with spin. DFT starts from a learned potential's guess (PET-MAD or PET-OMat) where that lies near the starting structure, and from the starting structure too where the guess goes far. A few collinear magnetic orders are tried wherever a moment survives, and the relaxation keeps the starting symmetry unless such an order lowers it. All this is at 0 K, for perfectly ordered crystals, without zero-point energy, spin–orbit coupling or a Hubbard U. VASP gives the energies, forces and stresses, and our own optimiser moves the atoms and the cell, with the stress corrected for the finite cutoff."}, "values": {"volume_Å3_per_atom": 11.9, "density_g_per_cm3": 5.73, "formation_energy_eV_per_atom": -3.741, "band_gap_eV": 3.63, "least_direct_gap_eV": 3.68, "magnetic_order": "none"}, "structure": {"cell": {"a": 5.162, "b": 5.251, "c": 5.338, "beta": 99.27}, "sites": [["Zr", "4e", 0.2235, 0.042, 0.2903], ["O", "4e", 0.052, 0.742, 0.5209], ["O", "4e", 0.4285, 0.1621, 0.66]], "relaxed_in": "optB88-vdW", "starting_structure": "a measured one from the Crystallography Open Database", "before_relaxation": {"space_group": "P2_1/c", "cell": {"a": 5.148, "b": 5.21, "c": 5.316, "beta": 99.21}, "sites": [["Zr", "4e", 0.2247, 0.0399, 0.2909], ["O", "4e", 0.051, 0.7401, 0.522], ["O", "4e", 0.432, 0.171, 0.658]]}}, "measured": ["Measured at 298 K: a = 5.148 Å, b = 5.210 Å, c = 5.316 Å and β = 99.21° (Suzuki-Muresan et al., Journal of Applied Crystallography, 2010; COD 2300296). The relaxed volume is 1.5% larger. In the measured cell, the relaxed fractional coordinates put every atom within 0.06 Å of its measured place."], "notes_on_the_results": {"notes": ["Relaxed ZrO₂: space group P2_1/c, 12 atoms in the primitive cell, 11.90 Å³ per atom, 5.73 g/cm³", "Neighbours: Zr has 7 O at 2.06 to 2.27 Å. O1 has 4 Zr at 2.16 to 2.27 Å. O2 has 3 Zr (1 at 2.06, 1 at 2.07 and 1 at 2.18 Å). The shortest Zr–Zr distance is 3.36 Å.", "Formation energy: −3.741 eV per atom, from hcp Zr (space group P6_3/mmc) and O₂ molecules.", "Magnetism: no moments survive from a start with parallel spins.", "Band gap (optB88-vdW): 3.63 eV, indirect, from Γ to the zone-boundary point k = (0.5, 0, 0). The least direct gap is 3.68 eV, at a point near k = (0.45, 0, 0.15). Here k is in the reciprocal axes of the conventional cell."]}, "run_times": {"this_calculation": ["VASP, optB88-vdW single point, 2 runs (12 atoms): 93 s (144 k-points) and 6.5 min (36 k-points, spin-polarised, light settings) on 16 vCPUs (AMD EPYC).", "The learned potential PET-OMat, finite-difference Hessian to precondition DFT's relaxation (12 atoms): 14 s on 4 vCPUs (AMD EPYC).", "VASP, optB88-vdW relaxation (12 atoms, 36 k-points, 3 steps): 1.8 min on 16 vCPUs (Intel Xeon).", "VASP, optB88-vdW single point with band energies (12 atoms, 72 k-points, bands at 186 k-points): 3.3 min on 16 vCPUs (Intel Xeon).", "Together these used 3.5 vCPU-hours."]}}